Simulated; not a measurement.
{"formula": "Y3Mg2In4", "space_group": "C2/m", "property": "relaxed structure and formation energy", "method": {"name": "r²SCAN", "program": "dft", "known_error": "On alloys and other crystals with few anions or none in our tests, it missed measured formation enthalpies by 0.05 eV per atom and volumes by 1.5% on average. Its competing phases and elements may have used any of our builds. Put on one zero, their energies agreed within 0.13 meV per atom in nine of ten, but about one magnetic run in fifty ended in another state."}, "notes": ["A learned potential took the relaxation's first steps, and DFT finished it. No distortion of lower symmetry was looked for, except any that an order of spins or orbitals brings, so the crystal may be unstable against one.", "The hull is built from a list of measured and predicted phases of these elements, in the same method. Most of those were relaxed by a learned potential and then loosely by DFT, which in a few left the potential's cell as it was.", "In our tests the cohesive energies of 22 transition metals missed by 0.4 eV per atom on average, and a compound carries its elements' errors in proportion.", "The states at the Fermi level are averaged over about 0.1 eV.", "A label such as Y1 counts that element's sites, in the structure's order.", "The formation energy is relative to hcp Y (ferromagnetic in r²SCAN, unlike the real metal; the moments lower that metal by about 40 meV per Y atom), hcp Mg and tetragonal In.", "Our list of phases has no other structure of this formula, so none was compared."], "values": {"formation_energy_eV_per_atom": -0.51, "energy_above_hull_meV_per_atom": 41, "cohesive_energy_eV_per_atom": 3.33, "band_gap_eV": 0.0, "states_at_fermi_level_per_eV_per_atom": 0.5, "unenhanced_sommerfeld_coefficient_mJ_per_K2_per_mol_of_atoms": 1.19, "density_g_per_cm3": 5.69, "volume_Å3_per_atom": 25.11, "magnetic_order": "none", "dimensions_of_bonding": 3, "is_polar": false, "nearest_neighbours_Å": {"Mg–In": 2.81, "Y–In": 3.31, "Y–Mg": 3.33}, "neighbours": {"Y1": "8 In (4 at 3.31, 2 at 3.37 and 2 at 3.45 Å), 4 Mg at 3.40 Å and 2 Y at 3.61 Å", "Y2": "4 Mg (1 at 3.33, 1 at 3.34 and 2 at 3.37 Å), 8 In (2 at 3.34, 4 at 3.36 and 2 at 3.38 Å) and 2 Y at 3.55 and 3.61 Å", "Mg": "5 In (3 at 2.81, 1 at 3.47 and 1 at 3.59 Å) and 6 Y at 3.33 to 3.40 Å", "In1": "3 Mg (2 at 2.81 and 1 at 3.47 Å), 1 In at 2.91 Å and 6 Y at 3.34 to 3.38 Å", "In2": "2 Mg at 2.81 and 3.59 Å, 2 In at 2.90 Å and 6 Y (2 at 3.31, 3 at 3.36 and 1 at 3.45 Å)"}, "lowest_mixture_of_other_formulas": [{"formula": "YMgIn", "space_group": "P-62m", "share_of_atoms": 0.556, "formation_energy_eV_per_atom": -0.524, "structure_is_from": "the Materials Project"}, {"formula": "Y3In5", "space_group": "Pnma", "share_of_atoms": 0.296, "formation_energy_eV_per_atom": -0.621, "structure_is_from": "the Materials Project"}, {"formula": "YMgIn2", "space_group": "P4/mmm", "share_of_atoms": 0.148, "formation_energy_eV_per_atom": -0.517, "structure_is_from": "Alexandria"}], "energy_above_that_mixture_meV_per_atom": 41}, "structure": {"cell": {"a": 11.18, "b": 4.912, "c": 9.256, "beta": 117.25}, "sites": [["Y", "2a", 0, 0, 0], ["Y", "4i", 0.3369, 0, 0.3321], ["Mg", "4i", 0.384, 0, 0.7148], ["In", "4i", 0.0623, 0, 0.392], ["In", "4i", 0.2853, 0, 0.9452]], "relaxed_in": "r²SCAN", "before_relaxation": {"source": "a calculated one from the Alexandria database", "space_group": "C2/m", "cell": {"a": 11.211, "b": 4.932, "c": 9.326, "beta": 117.77}, "sites": [["Y", "2a", 0, 0, 0], ["Y", "4i", 0.3366, 0, 0.3317], ["Mg", "4i", 0.384, 0, 0.7151], ["In", "4i", 0.0619, 0, 0.3915], ["In", "4i", 0.288, 0, 0.9472]]}}, "notes_on_the_results": {"notes": ["The relaxed crystal is itself among the listed phases, one from Alexandria.", "No lower state came from starting with parallel or opposed spins."]}, "run_times": {"relaxation_and_ground_state": ["The learned potential PET-MAD, first guess at the structure, which DFT may not use (9 atoms): 16 s on 4 vCPUs (Intel Xeon).", "r²SCAN single point, 4 runs (9 atoms): from 12 s to 25 s (both of those: 192 k-points, light settings) on 4 vCPUs (Intel Xeon), summing to 78 s.", "r²SCAN single point, 9 runs: from 6 s to 23 s (both of those: 9 atoms, 192 k-points, spin-polarised, light settings) on 16 vCPUs, summing to 2.3 min.", "r²SCAN relaxation, 2 runs (9 atoms): 23 s (192 k-points, 7 steps) and 33 s (400 k-points, 4 steps) on 16 vCPUs (Intel Xeon).", "r²SCAN single point with band energies (9 atoms, 240 k-points, bands at 309 k-points): 12 s on 16 vCPUs (AMD EPYC).", "Together these used 61 vCPU-minutes."]}}